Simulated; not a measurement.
{"material": "amorphous Zn₆₀In₄₀ oxide", "nominal_atomic_percent": {"In": 18.18, "O": 54.55, "Zn": 27.27}, "how_its_cells_were_made": "The learned potential PET-MAD-S 1.6 cooled 6 melts of about 99 atoms (starting temperature 2600 to 3300 K) at 57 to 190 K/ps, with its pressure corrected to DFT's, to 45% of their starting temperature, and then to 300 K in a few ps. VASP, in r²SCAN+rVV10 without spin, then relaxed each glass's atoms and volume at 0 K. Springs kept the hot anions from pairing. So fast a quench leaves more disorder than a real glass has, and the composition may really crystallise or unmix.", "cell": "Number 4 of 6. One cell's values scatter about the glass's.", "atoms_in_the_cell": {"In": 18, "O": 54, "Zn": 27}, "structure": {"method": "A learned potential's quench, last relaxed in r²SCAN+rVV10 by our DFT code.", "cubic_cell_side_angstrom": 10.798, "positions_angstrom": {"In": [[7.53, 9.74, 1.63], [0.13, 2.63, 4.59], [3.36, 1.82, 5.0], [5.67, 1.94, 7.78], [0.46, 7.92, 6.63], [3.48, 7.54, 5.4], [1.65, 6.53, 0.7], [8.58, 0.03, 9.46], [4.29, 4.84, 2.66], [9.19, 9.0, 4.56], [6.44, 9.08, 7.37], [5.49, 9.87, 4.37], [6.61, 3.25, 5.03], [4.12, 7.55, 8.93], [5.18, 1.82, 2.12], [9.71, 6.09, 9.65], [0.02, 3.06, 10.15], [4.6, 4.59, 9.84]], "O": [[3.61, 3.02, 3.19], [4.28, 5.69, 4.77], [7.67, 10.35, 4.55], [7.53, 2.31, 6.61], [10.0, 4.14, 5.74], [9.38, 7.34, 5.73], [5.69, 9.02, 2.38], [0.43, 6.31, 8.02], [2.67, 8.33, 10.49], [5.39, 0.01, 6.59], [1.63, 1.3, 3.85], [9.95, 2.12, 2.69], [1.41, 2.05, 0.58], [1.28, 10.04, 1.87], [7.16, 9.36, 10.4], [9.39, 1.99, 9.14], [4.82, 2.98, 6.1], [0.91, 4.18, 3.17], [6.65, 3.24, 3.02], [3.73, 5.59, 8.01], [0.29, 9.57, 7.98], [8.22, 6.47, 0.35], [1.56, 6.52, 5.4], [3.12, 6.52, 2.27], [5.08, 6.66, 10.64], [4.64, 3.46, 0.82], [8.26, 10.04, 7.55], [6.43, 7.17, 8.26], [6.9, 0.86, 1.47], [10.78, 4.9, 0.3], [8.76, 4.67, 8.5], [3.37, 9.31, 4.38], [0.35, 9.52, 5.11], [6.74, 1.22, 9.42], [5.71, 8.1, 5.53], [8.34, 3.55, 0.73], [3.81, 2.47, 8.87], [9.57, 10.55, 0.52], [2.13, 3.5, 5.93], [5.01, 1.0, 4.0], [7.12, 5.19, 5.69], [4.11, 0.5, 0.64], [0.03, 7.71, 10.45], [10.11, 1.43, 6.13], [2.45, 0.75, 6.71], [8.85, 5.28, 3.09], [6.02, 6.04, 2.61], [2.88, 8.31, 7.29], [2.63, 5.04, 10.45], [4.81, 9.53, 8.84], [9.01, 8.65, 2.53], [0.39, 7.11, 2.28], [0.88, 3.56, 8.35], [6.2, 3.95, 8.72]], "Zn": [[5.6, 10.67, 10.26], [8.14, 2.13, 2.08], [3.26, 2.11, 10.65], [1.92, 2.74, 2.35], [9.36, 3.05, 7.34], [4.88, 7.45, 1.67], [2.27, 2.44, 7.67], [3.78, 4.62, 6.31], [6.15, 6.44, 4.57], [1.21, 8.79, 9.35], [2.9, 9.87, 0.86], [1.72, 10.08, 3.8], [10.59, 8.9, 1.22], [10.08, 4.16, 2.03], [3.64, 10.17, 7.32], [7.09, 5.4, 7.67], [0.58, 0.11, 6.62], [6.88, 7.42, 10.18], [7.34, 4.9, 1.76], [0.08, 0.8, 1.56], [1.9, 5.25, 8.72], [0.8, 4.93, 6.46], [7.69, 3.14, 9.75], [1.36, 6.05, 3.56], [9.28, 6.79, 1.98], [8.28, 0.59, 6.11], [8.96, 5.6, 5.01]]}}, "density": {"method": "The volume that VASP's r²SCAN+rVV10 gave after the learned potential's quench.", "known_error": "It was 4% from the measured density (root mean square) in 45 oxide glasses and dense films.", "g_per_cm3": 6.19}, "thermal_conductivity": {"method": "Calculated by the harmonic theory of Allen and Feldman, in r²SCAN+rVV10 without spin, by our plane-wave PAW DFT code. That relaxed the cell's atoms again at its volume, to 0.003 eV/Å, and found its force constants by perturbation theory, at 500 eV and Γ. They were interpolated to 4×4×4 wavevectors, with the long-ranged forces of the Born charges. A mode's diffusivity sums its couplings to the others by the heat flux, and we gave that sum's delta function a Gaussian's standard deviation of 0.94 meV, which is four spacings of the lower half of the modes. The modes have Bose–Einstein statistics, and the structure is frozen at every temperature. Anharmonicity, the long free paths of sound waves, any electrons' heat and a film's interfaces are left out.", "known_error": "It usually reads low, and it failed its check on films. For about 55 bulk oxide glasses at room temperature, it gave a median 0.8 of the measured value, and 0.65 to 1.1 for eight in ten. About a quarter of those were measured as diffusivities, which we multiplied by our own heat capacities. For 19 oxide and nitride films the median was 0.8 too, but that range was 0.5 to 1.6, and it predicted the changes between one laboratory's films no better than assuming none. In–Zn and In–Ga–Zn oxides read 0.45 to 0.75, and no oxide of Hf or Zr could be checked. Other temperatures are nearly unchecked, and the cold values can be much lower still, as Si₃N₄'s was at 100 K.", "at_300_k_w_per_m_k": 0.751, "along_x_y_and_z_at_300_k_w_per_m_k": [0.738, 0.77, 0.745], "by_temperature_w_per_m_k": {"100 K": 0.444, "150 K": 0.57, "200 K": 0.655, "250 K": 0.712, "300 K": 0.751, "400 K": 0.797, "500 K": 0.822, "600 K": 0.836}}, "dielectric_response": {"method": "Perturbation theory in r²SCAN+rVV10 by our DFT code, on a shifted 2×2×2 mesh, with the ions' part from the harmonic modes at Γ. One soft mode can dominate that part in a cell.", "known_error": "These weren't themselves checked against measurements. In 356 oxide cells both constants were a median 2% above those of a method in VASP, whose static constant erred by about 25% against measured oxides. That one was 1.6 to 1.8 times too high for five of nine films with much La or Zr, and only 0.4 to 0.6 of the four highest measured constants, those of Nb₂O₅, SrTa₂O₆, LaLuO₃ and a bismuth borate.", "electronic_dielectric_constant": 4.51, "static_dielectric_constant": 13.9, "mean_born_charges_e": {"In": 3.17, "O": -2.11, "Zn": 2.11}}, "notes_on_the_results": {"remarks": ["1 of the 6 melts showed Bragg peaks at first, and ended amorphous only when cooled again, faster."]}, "run_times": ["r²SCAN+rVV10 relaxation, perturbation theory with a field and Allen–Feldman sums in our DFT code (99 atoms): 674 s on 16 vCPUs (AMD EPYC)."]}